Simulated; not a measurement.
{"material": "amorphous Sm₀.₉Nb₀.₁O₁.₁₆N₀.₂₉ on GaN", "family": "amorphous insulators on GaN and silicon carbide", "design": {"channel": "GaN", "host": "Sm", "guest": "Nb", "share": 0.1, "nitrogen": 0.2}, "what": "one cell of amorphous Sm₀.₉Nb₀.₁O₁.₁₆N₀.₂₉", "formula": "Nb4Sm36N12O46", "method": "Quenched from the melt with the learned potential PET-MAD, which also gave the vibrations, and relaxed with its cell in r²SCAN (our DFT code). The gap with vibrations is from one snapshot, so its difference from the gap at rest is noisy. A gap is at Γ. It passes over one filled level for every 20 anions, and up to as many empty ones that are spread over fewer than ten atoms. The optical permittivity is from r²SCAN in VASP.", "check_against_measurements": {"summary": "Barriers for holes were compared with 18 photoemission values from three groups, mostly of simple oxides on GaN. A change of insulator within one group's values was 0.63 eV off, against 1.03 eV for predicting no change, but among the metal oxides alone it was hardly better than predicting no change. Barriers for electrons failed the same check (1.6 eV off, no better than no change), and oxynitrides, the interface's own dipole and the other properties are unchecked.", "properties": {"barrier for holes": {"bar": "missed, with an error in a change of 0.63 eV, where 0.5 was allowed and predicting no change gives 1.03", "least_change_taken_as_resolved": "0.65 eV"}}, "failed": {"barrier for electrons": "an error in a change of 1.63 eV, against a bar of 0.50 and 1.60 for predicting no change"}}, "known_limit": "Against 12 measured cases on GaN and SiC, ten of this method's conduction edges were within about 0.8 eV, as often high as low. MgO's was about 3 eV too low, and that of an oxide of Al and Ti 1.5 eV too high. So a change in the barrier for electrons between insulators was no better than predicting none. Where our DFT code holds a lanthanide's 4f shell in the core, it uses pslibrary's PAW files with an added f projector. That projector was set by agreement with VASP, so a repeat in VASP isn't wholly independent.", "caveats": ["The learned potential treated Sm as Y. DFT has Sm with its 4f shell in the core, so the edges leave out any 4f levels.", "By our own rule, a cell is partly crystallised if its cations' strongest Bragg peak is over half a perfect crystal's. Glassy ones have 0.15 to 0.4 of it, and some lie between.", "The hybrid's gaps of these glasses can miss those of real films by about 2 eV either way. Silica's is 9.9 eV against a measured 8.9 (Afanas'ev and Stesmans, 2000), and MgO's barriers on GaN are 2.3 eV for holes and 0.1 for electrons, against a measured 1.2 and 2.8 (Supardan and colleagues, 2019)."], "quench_ps": 14.1, "partly_crystallised": true, "density_g_cm3": 7.015, "optical_permittivity_zz": 4.64, "gap_ev": {"r2scan": 2.824, "hse06": 3.583, "dielectric_dependent_pbe0": 4.055, "dielectric_dependent_pbe0_with_vibrations": 4.0}, "cations": {"Nb": {"anions_around": 5.0, "median_bond_angstrom": 2.018}, "Sm": {"anions_around": 6.194, "median_bond_angstrom": 2.37}}, "largest_force_left_ev_angstrom": 0.049, "structure_from_learned_potential": {"lattice_angstrom": [[11.359, 0.0, 0.0], [0.0, 11.359, 0.0], [0.0, 0.0, 11.359]], "sites_fractional": [["O", 0.3848, 0.0456, 0.3359], ["Sm", 0.2129, 0.9907, 0.9503], ["Sm", 0.693, 0.2124, 0.1995], ["N", 0.4881, 0.631, 0.5005], ["Sm", 0.7136, 0.7524, 0.1712], ["Sm", 0.9183, 0.7674, 0.6032], ["O", 0.1083, 0.1355, 0.8514], ["O", 0.6416, 0.0894, 0.8112], ["Sm", 0.443, 0.5412, 0.6687], ["O", 0.3743, 0.5986, 0.2601], ["O", 0.1403, 0.1428, 0.5749], ["O", 0.0278, 0.0016, 0.2979], ["O", 0.3993, 0.1766, 0.6549], ["N", 0.0696, 0.8687, 0.0105], ["Sm", 0.9684, 0.285, 0.8519], ["Sm", 0.8411, 0.5118, 0.344], ["O", 0.8657, 0.848, 0.2603], ["O", 0.8957, 0.8929, 0.748], ["O", 0.3696, 0.3817, 0.3901], ["Sm", 0.5227, 0.5074, 0.3448], ["Sm", 0.2778, 0.2818, 0.5231], ["Sm", 0.6846, 0.7203, 0.8152], ["N", 0.3262, 0.6654, 0.7558], ["O", 0.9913, 0.4026, 0.2355], ["O", 0.5444, 0.8566, 0.8247], ["Sm", 0.4273, 0.9735, 0.6972], ["O", 0.5321, 0.8493, 0.3379], ["O", 0.8241, 0.3865, 0.5109], ["O", 0.9101, 0.1496, 0.6971], ["Sm", 0.1869, 0.7327, 0.0993], ["N", 0.4307, 0.3064, 0.9012], ["Sm", 0.6354, 0.9612, 0.9628], ["O", 0.1978, 0.6525, 0.465], ["Sm", 0.0906, 0.529, 0.5769], ["N", 0.5619, 0.5824, 0.874], ["O", 0.9005, 0.3888, 0.0033], ["O", 0.702, 0.3804, 0.3218], ["Sm", 0.5732, 0.2543, 0.7463], ["Nb", 0.4359, 0.1578, 0.9948], ["O", 0.8983, 0.1686, 0.3946], ["Sm", 0.1804, 0.5551, 0.8444], ["Sm", 0.4237, 0.7289, 0.9154], ["Sm", 0.0576, 0.7597, 0.3554], ["O", 0.2956, 0.6038, 0.998], ["Sm", 0.0581, 0.0197, 0.7006], ["Sm", 0.4109, 0.454, 0.0397], ["O", 0.822, 0.5958, 0.8583], ["Sm", 0.7926, 0.4814, 0.688], ["O", 0.3229, 0.8538, 0.0352], ["O", 0.557, 0.8233, 0.0824], ["Sm", 0.3697, 0.2252, 0.2583], ["Sm", 0.756, 0.0202, 0.6734], ["O", 0.6734, 0.1621, 0.5683], ["N", 0.0555, 0.6714, 0.7191], ["O", 0.267, 0.4171, 0.6696], ["N", 0.3056, 0.1207, 0.0876], ["Sm", 0.4266, 0.9318, 0.1772], ["Sm", 0.7097, 0.4723, 0.973], ["O", 0.9506, 0.6269, 0.4636], ["Sm", 0.9751, 0.2594, 0.5487], ["N", 0.8171, 0.918, 0.5001], ["O", 0.0843, 0.6169, 0.2246], ["Sm", 0.263, 0.2597, 0.8018], ["O", 0.1114, 0.3803, 0.4605], ["Nb", 0.859, 0.9953, 0.3656], ["O", 0.7432, 0.6726, 0.6342], ["Sm", 0.9541, 0.7533, 0.8932], ["Sm", 0.3635, 0.7437, 0.397], ["Sm", 0.9244, 0.9538, 0.1005], ["Nb", 0.9692, 0.5084, 0.0984], ["Sm", 0.5551, 0.0289, 0.4254], ["Sm", 0.0265, 0.2076, 0.25], ["O", 0.5808, 0.4115, 0.1161], ["O", 0.2856, 0.3744, 0.1596], ["N", 0.8303, 0.5797, 0.1368], ["O", 0.3329, 0.8973, 0.5329], ["Sm", 0.2038, 0.0057, 0.4122], ["O", 0.0545, 0.6108, 0.9894], ["N", 0.5885, 0.395, 0.583], ["Sm", 0.2151, 0.7783, 0.6456], ["N", 0.7927, 0.8473, 0.9955], ["N", 0.5607, 0.1007, 0.0984], ["O", 0.0724, 0.8779, 0.5264], ["O", 0.2253, 0.9327, 0.7603], ["Nb", 0.6709, 0.3033, 0.4785], ["O", 0.5871, 0.9298, 0.5893], ["O", 0.2, 0.1916, 0.3422], ["O", 0.877, 0.1449, 0.1355], ["O", 0.3952, 0.0521, 0.8756], ["Sm", 0.2162, 0.4808, 0.3003], ["O", 0.6904, 0.6356, 0.3369], ["O", 0.2266, 0.8389, 0.2815], ["Sm", 0.6364, 0.7536, 0.4872], ["O", 0.7113, 0.0413, 0.3026], ["O", 0.1376, 0.3726, 0.8847], ["O", 0.7322, 0.3535, 0.8163], ["O", 0.5592, 0.2197, 0.3622], ["O", 0.9739, 0.4007, 0.6921]]}, "structure_after_r2scan": {"lattice_angstrom": [[11.455, -0.199, -0.403], [-0.199, 11.682, -0.102], [-0.403, -0.102, 11.849]], "sites_fractional": [["O", 0.3819, 0.0379, 0.3298], ["Sm", 0.2335, 0.9932, 0.9525], ["Sm", 0.7018, 0.1999, 0.2186], ["N", 0.4873, 0.6369, 0.5054], ["Sm", 0.7257, 0.747, 0.1622], ["Sm", 0.9257, 0.7698, 0.5989], ["O", 0.1271, 0.1354, 0.8501], ["O", 0.6402, 0.0821, 0.799], ["Sm", 0.4428, 0.5386, 0.6734], ["O", 0.3514, 0.5979, 0.2652], ["O", 0.137, 0.1461, 0.5757], ["O", 0.0206, 0.0179, 0.3112], ["O", 0.4077, 0.1721, 0.6453], ["N", 0.081, 0.8763, 0.0182], ["Sm", 0.9942, 0.283, 0.8539], ["Sm", 0.8306, 0.5052, 0.3421], ["O", 0.8685, 0.8515, 0.2677], ["O", 0.9033, 0.895, 0.7471], ["O", 0.3541, 0.3852, 0.3826], ["Sm", 0.5077, 0.5078, 0.3594], ["Sm", 0.2831, 0.2783, 0.5193], ["Sm", 0.6789, 0.7356, 0.7861], ["N", 0.3145, 0.6504, 0.7622], ["O", 0.9669, 0.4146, 0.234], ["O", 0.532, 0.855, 0.8325], ["Sm", 0.4421, 0.9814, 0.7114], ["O", 0.5262, 0.8497, 0.3426], ["O", 0.8173, 0.3891, 0.5144], ["O", 0.9232, 0.1568, 0.705], ["Sm", 0.1914, 0.7337, 0.1085], ["N", 0.4557, 0.3137, 0.8925], ["Sm", 0.6482, 0.9635, 0.9588], ["O", 0.1972, 0.6496, 0.4651], ["Sm", 0.1076, 0.5253, 0.5775], ["N", 0.566, 0.5941, 0.8425], ["O", 0.9207, 0.3988, 0.9903], ["O", 0.6759, 0.3829, 0.3258], ["Sm", 0.5822, 0.2552, 0.7407], ["Nb", 0.4611, 0.1822, 0.0122], ["O", 0.8762, 0.1815, 0.3796], ["Sm", 0.1632, 0.5564, 0.8456], ["Sm", 0.4296, 0.7155, 0.9256], ["Sm", 0.0426, 0.7567, 0.3567], ["O", 0.292, 0.5964, 0.0048], ["Sm", 0.0685, 0.0211, 0.697], ["Sm", 0.3238, 0.4126, 0.0426], ["O", 0.8156, 0.6096, 0.8514], ["Sm", 0.8274, 0.4993, 0.6855], ["O", 0.3355, 0.851, 0.0439], ["O", 0.5703, 0.8203, 0.0766], ["Sm", 0.3654, 0.2214, 0.2613], ["Sm", 0.7665, 0.0251, 0.6739], ["O", 0.6804, 0.171, 0.5718], ["N", 0.0483, 0.6685, 0.7128], ["O", 0.2714, 0.4097, 0.6592], ["N", 0.3319, 0.1223, 0.0853], ["Sm", 0.458, 0.9436, 0.1722], ["Sm", 0.7037, 0.4847, 0.9379], ["O", 0.9489, 0.619, 0.4657], ["Sm", 0.9655, 0.2564, 0.5482], ["N", 0.8425, 0.9476, 0.5021], ["O", 0.066, 0.6204, 0.2206], ["Sm", 0.289, 0.2472, 0.7912], ["O", 0.0965, 0.3738, 0.4527], ["Nb", 0.857, 0.0052, 0.3634], ["O", 0.7513, 0.6725, 0.6237], ["Sm", 0.9539, 0.7675, 0.8976], ["Sm", 0.3584, 0.7508, 0.3956], ["Sm", 0.9433, 0.9597, 0.1151], ["Nb", 0.9575, 0.5165, 0.0993], ["Sm", 0.5481, 0.0243, 0.4408], ["Sm", 0.0323, 0.23, 0.2562], ["O", 0.481, 0.3164, 0.1309], ["O", 0.2045, 0.3497, 0.1738], ["N", 0.8103, 0.5696, 0.1179], ["O", 0.3448, 0.9022, 0.537], ["Sm", 0.204, 0.0021, 0.4136], ["O", 0.0476, 0.6158, 0.9945], ["N", 0.5661, 0.3872, 0.5644], ["Sm", 0.2265, 0.7789, 0.6468], ["N", 0.8067, 0.8521, 0.0006], ["N", 0.5838, 0.0933, 0.086], ["O", 0.0835, 0.8709, 0.528], ["O", 0.2396, 0.9335, 0.7614], ["Nb", 0.66, 0.305, 0.479], ["O", 0.604, 0.9154, 0.6001], ["O", 0.2011, 0.1838, 0.3534], ["O", 0.8801, 0.1444, 0.1406], ["O", 0.4038, 0.0841, 0.8759], ["Sm", 0.193, 0.4847, 0.3092], ["O", 0.6854, 0.6355, 0.3286], ["O", 0.2042, 0.835, 0.289], ["Sm", 0.6422, 0.7527, 0.4775], ["O", 0.6965, 0.0268, 0.3064], ["O", 0.182, 0.3691, 0.8988], ["O", 0.7452, 0.3692, 0.7948], ["O", 0.5562, 0.2066, 0.3691], ["O", 0.0017, 0.4012, 0.702]]}, "run_times": ["r²SCAN and HSE06 on the channel's crystal in our DFT code (4 atoms): 11 s on 16 vCPUs (Intel Xeon).", "melt, quench and vibrations of the glass with PET-MAD, 6 runs (98 atoms): 893 to 1,673 s each on 4 vCPUs (Intel Xeon).", "r²SCAN relaxation of the glass in our DFT code, 6 runs (98 atoms): 257 to 866 s each on 16 vCPUs (AMD EPYC, Intel Xeon).", "levels of the glass in our DFT code, once with HSE06 and twice with dielectric-dependent PBE0, 6 runs (98 atoms): 407 to 1,509 s each on 16 vCPUs (Intel Xeon).", "melt and quench of the insulator on the channel with PET-MAD, 10 runs (279 atoms): 781 to 1,547 s each on 16 vCPUs (AMD EPYC, Intel Xeon).", "r²SCAN relaxation of the stack in our DFT code, 10 runs (369 atoms): 558 to 919 s each on 16 vCPUs (AMD EPYC, Intel Xeon)."]}